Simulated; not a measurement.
{"formula": "CsBr", "space_group": "Pm-3m", "property": "refractive index and optical absorption", "method": {"name": "r²SCAN+rVV10 by independent particles, moved to HSE06's gap, without excitons, local fields, phonons or spin–orbit coupling", "program": "dft", "known_error": "In our tests on 54 crystals with direct gaps over 1.2 eV, it missed the refractive index measured below the gap by 3% on average, while Abbe numbers were about a quarter too high, and absorption near the edge was often only half the measured."}, "notes": ["The onsets rest on HSE06's gap, which is too narrow in such halides, and leave out excitons, which lower a real edge and so take back part of that error. In our tests on five, that gap lay from 1.5 eV under the measured edge of absorption to 0.3 above it.", "The remaining notes are on the crystal's structure and ground state.", "The gap of a halide in r²SCAN+rVV10 is typically 25 to 35% too narrow, by our tests."], "caution": "Some of these results are doubtful; see the notes after them.", "structure": {"cell": {"a": 4.261}, "sites": [["Cs", "1a", 0, 0, 0], ["Br", "1b", 0.5, 0.5, 0.5]], "relaxed_in": "r²SCAN+rVV10", "starting_structure": "a measured one from the Crystallography Open Database"}, "values": {"refractive_index_at_long_wavelengths": 1.75, "electronic_permittivity": 3.06, "refractive_index_at_589_nm": 1.78, "abbe_number": 37, "onset_of_direct_absorption_at_1_per_μm_eV": 5.79, "onset_above_band_gap_eV": 0.01, "onset_of_direct_absorption_at_10_per_μm_eV": 6.18, "direct_absorption_at_589_nm_per_μm": 0, "efficiency_of_an_ideal_solar_cell_0.5_μm_thick_by_direct_absorption_percent": 0.0}, "measured": ["The measured electronic permittivity is 2.83 (quoted by Buongiorno Nardelli et al., arXiv:cond-mat/9408044, 1994).", "The measured refractive index is 1.671, for light of 2,000 nm, at 27 °C, on a single crystal (quoted by Ballard et al., University of Michigan Report 2389-11-S, 1959).", "An index that is measured with visible or near-infrared light lies above its long-wavelength limit, and the more so the nearer the light is to the gap.", "Measured: electronic permittivity 2.83.", "Measured: electronic permittivity 2.78 (CsCl structure, 290 K).", "Measured: electronic permittivity 2.8 (CsCl type, infrared reflectivity oscillator fit).", "Measured: refractive index 1.663 (cubic, single crystal, at 10000 nm, 298 K).", "Measured: refractive index 1.667 (at 5000 nm).", "Measured: refractive index 1.67 (at 3000 nm)."], "ground_state": {"method": "r²SCAN+rVV10", "program": "dft", "energy_above_hull_meV_per_atom": 0, "magnetic_order": "none"}, "notes_on_the_results": {"notes": ["Every transition is moved up by 0.49 eV, which makes the least direct gap 5.78 eV, as in HSE06. That is also its band gap.", "The transition across r²SCAN+rVV10's least direct gap, at Γ, is allowed: its Kane energy 2|p|²/m is 4.37 eV, as a mean over polarisations. Several states lie at each end, and the Kane energy is summed over those at one end.", "Up to 13 eV, the mean ε₂, smoothed, has peaks of 5.4 at 7.9 eV and 5.7 at 9.5 eV.", "Spin–orbit coupling, which is left out, narrows the least direct gap by 0.20 eV, and may move the onsets by as much.", "The remaining notes are on the crystal's structure and ground state.", "Only estimates put some other structures of this formula higher, so one may still be lower. They rest on stored DFT results in the DFT code's r²SCAN, shifted by a fit to the scale of the DFT code's r²SCAN+rVV10. Only the shift depends on structures that a learned potential relaxed."]}, "run_times": {"this_property": ["HSE06 single point with band energies (2 atoms, 54 k-points, bands at 3 k-points): 7 s on 16 vCPUs (AMD EPYC).", "r²SCAN+rVV10 single point with independent-particle optics, 2 runs (2 atoms, 256 k-points): 4 s (1 k-point for the optics, 8 empty bands) and 9 s (14 empty bands) on 4 vCPUs (AMD EPYC).", "Together these used 2.7 vCPU-minutes."]}}